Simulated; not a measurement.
{"formula": "AgIn2Ga2", "space_group": "P4/mbm", "property": "optical response and colour of a metal", "method": {"name": "r²SCAN", "program": "dft", "known_error": "In our tests on 21 metals, its reflectance near 633 nm missed the measured one by 4 percentage points in the median, but by 19 to 28 in copper, TiN and AuAl₂, and in an earlier test by 38 in VN."}, "notes": ["The spectrum is that of independent particles, without local fields or spin–orbit coupling. The free electrons' damping isn't calculated, but taken as 0.1 eV. The transitions between bands are smeared by 0.1 eV, and their lifetimes, which would smooth peaks and dips, are left out.", "A reflectance is a flat surface's at normal incidence, and the colour is that of its mirror reflection in daylight. They and ε are means over polarisations. The film is free-standing and has that mean ε, and the sunlight is AM1.5G. The sphere is far smaller than the wavelength, and a value for a range is a mean over photon energy.", "r²SCAN puts the filled d bands of Ag too high, so any transitions from them begin too low, in a true metal by some tenths of an eV.", "The lowest plasmon is taken as the first energy at which ε₁ rises through zero with an ε₂ under 2, or under 5 if that zero is sharp. The strongest peak of energy loss can lie far higher. Over 8 eV ε₁ often grazes zero, so the plasmon can be many eV wide, and another zero could have counted. Its energy hasn't been tested against measurement."], "values": {"unscreened_plasma_energy_of_free_electrons_eV": 7.57, "least_unscreened_plasma_energy_over_polarisations_eV": 6.91, "polarisation_of_plasmon_and_onset": "along c", "lowest_plasmon_eV": 11.61, "interband_onset_eV": null, "reflectance_percent": {"450 nm": 84, "550 nm": 84, "633 nm": 84, "650 nm": 84}, "permittivity_at_633_nm": {"ε1": -33, "ε2": 21}, "interband_ε2": {"0.5 eV": 168, "0.75 eV": 98, "1 eV": 83, "1.25 eV": 57, "1.5 eV": 34, "2 eV": 20, "3 eV": 7.1, "5 eV": 2.2}, "plasmonic_quality_−ε1/ε2_at_633_nm": 1.5, "colour_CIELAB": {"L*": 93, "a*": 0, "b*": 0, "C*": 0}, "sunlight_absorbed_by_an_opaque_piece_percent": 15, "daylight_through_a_10_nm_film_percent": 14, "width_of_hyperbolic_range_eV": 0.0, "absorption_of_a_small_sphere_in_water_um2_per_um3": {"400 to 700 nm": 5.9, "700 to 1350 nm": 1.3}, "mean_interband_ε2_from_800_to_2500_nm": 81}, "structure": {"cell": {"a": 6.947, "c": 4.428}, "sites": [["Ag", "2a", 0, 0, 0], ["In", "4h", 0.1768, 0.6768, 0.5], ["Ga", "4g", 0.3666, 0.8666, 0]], "relaxed_in": "r²SCAN", "starting_structure": "a calculated one from the Alexandria database"}, "ground_state": {"method": "r²SCAN", "program": "dft", "energy_above_hull_meV_per_atom": 123, "magnetic_order": "none"}, "notes_on_the_results": {"notes": ["The free electrons' plasma energy is 7.57 eV (6.9 across c and 8.7 along c). The plasmon is given for light polarised along c, where the crystal conducts best. With the transitions between bands, the lowest plasmon lies at 11.61 eV, where that polarisation's ε₁ rises through zero and ε₂, with the free electrons' part, is 0.40.", "For light polarised along c, the ε₂ of the transitions between bands is already over 1 at 0.3 eV, the lowest energy that is looked at, so no onset is given. A clear window, in which it stays under 1 just above the plasmon, is looked for only where the plasmon lies under 5 eV.", "At 633 nm, depending on the polarisation, it reflects 81% across c and 90% along c, a contrast of 10 points by the unrounded values.", "The absorption of a small sphere of it in water has no strong, clear peak between 0.5 and 5 eV, but rises to 131 μm² per μm³ by 5 eV. The sphere's plasmon needs ε₁ near −3.5 and a small ε₂."]}, "run_times": {"this_property": ["r²SCAN single point with independent-particle optics (10 atoms, 300 k-points, 150-point k-mesh for the optics, 136 bands, k·p interpolation between the k-points): 91 s on 4 vCPUs (Intel Xeon)."]}}